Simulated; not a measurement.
{"formula": "Ba2LaInTe4", "space_group": "P2/m", "property": "effective masses", "method": {"name": "r²SCAN+rVV10 without spin–orbit coupling or phonons, as the bare bands' conductivity masses, averaged over each edge's carriers at 300 K", "program": "The DFT code and BoltzTraP2 26.3.1"}, "notes": ["A carrier's mass is the harmonic mean over directions.", "The distance to the next band is the least at one k-point, among the states within 0.1 eV of the edge.", "Spin–orbit coupling on its heavy atoms can change the masses markedly.", "Coordinates of k are in the reciprocal axes of the conventional cell."], "caution": "Some of these results are doubtful; see the notes after them.", "values": {"electron_mass_mₑ": 0.46, "electron_masses_by_direction_mₑ": {"along b": 0.32, "along [101]": 0.34, "along [10−1]": 3.4}, "electron_density_of_states_mass_mₑ": 0.67, "effective_density_of_conduction_states_at_300_K_per_cm3": 1.4e+19, "conduction_bottom_at": "Γ", "distance_to_the_next_conduction_band_eV": 1.19, "hole_mass_mₑ": 0.43, "hole_masses_by_direction_mₑ": {"at 4° from the normal to the ab plane": 0.31, "along b": 0.37, "at 4° from a": 0.9}, "hole_density_of_states_mass_mₑ": 0.44, "effective_density_of_valence_states_at_300_K_per_cm3": 7.3e+18, "valence_top_at": "zone-boundary point k = (0, 0, 0.5)", "distance_to_the_next_valence_band_eV": 1.19}, "structure": {"cell": {"a": 8.156, "b": 4.807, "c": 8.488, "beta": 108.87}, "sites": [["Ba", "1a", 0, 0, 0], ["Ba", "1f", 0, 0.5, 0.5], ["La", "1e", 0.5, 0.5, 0], ["In", "1g", 0.5, 0, 0.5], ["Te", "2m", 0.2714, 0, 0.764], ["Te", "2n", 0.2665, 0.5, 0.242]], "relaxed_in": "r²SCAN+rVV10", "starting_structure": "a calculated one from the Alexandria database"}, "ground_state": {"method": "r²SCAN+rVV10", "program": "dft", "energy_above_hull_meV_per_atom": 97, "magnetic_order": "none"}, "notes_on_the_results": {"notes": ["The gap of these bands, 0.19 eV, is well under HSE06's with spin–orbit coupling, 0.39, so their edges may be other states than the real ones, or have other shapes.", "The remaining notes are on the crystal's structure and ground state.", "In r²SCAN+rVV10, a gap as narrow as this crystal's is often half the real one, or less."], "on_the_method": {"known_error": "These bands' gap is far from HSE06's, which our tests don't cover, and a light band's mass can then be off by a factor of two or more."}}, "run_times": {"this_property": ["r²SCAN+rVV10 single point with band energies, 6 runs (8 atoms, 80 k-points): from 8 s (bands at 52 k-points) to 21 s (bands at 320 k-points) on 16 vCPUs (AMD EPYC), summing to 91 s.", "BoltzTraP2, band interpolation and Boltzmann transport (8 atoms, 3 bands, 810 irreducible k-points): 33 s on 4 vCPUs (AMD EPYC).", "Together these used 26 vCPU-minutes."]}}